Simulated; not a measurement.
{"formula": "C12H14MnN4O14", "space_group": "P-1", "property": "magnetocrystalline anisotropy and orbital moments", "method": {"name": "r²SCAN with spin–orbit coupling, in the projected form, by second variation", "program": "dft", "known_error": "On insulators with first-row d³ or high-spin d⁵ ions in our tests, it missed the measured anisotropy by up to 0.35 meV per magnetic atom. On eight of those in the DFT code, second variation missed by up to 0.13 meV, which was half of that crystal's measured value, and gave the wrong sign for one with a tiny anisotropy. r²SCAN has no unique form for spins that can tilt. On 60 random magnets with small cells, in the DFT code but with older PAW data and coarser k-meshes, the spin–orbit part in its multicollinear form, which we trust less, differed from the projected form's by a median of 21%, and had the other sign for 6. In the projected form, second variation came within 10% of self-consistent runs for 56 of the 58 of those that had both."}, "notes": ["These values belong to the calculated collinear order, which may well not be the real one, and another order would have others.", "The anisotropy is for 0 K, and includes the dipolar energy. We haven't tested the orbital moments against measurements.", "The remaining notes are on the crystal's structure and ground state.", "In our tests on oxides, the gap in r²SCAN with a U missed measured ones by 0.5 eV on average, and was about as often too wide as too narrow.", "r²SCAN+U+rVV10 can choose the wrong magnetic order, or give one to a crystal that really has none."], "caution": "Some of these results are doubtful; see the notes after them.", "values": {"anisotropy_constant_MJ_per_m3": 0.025, "anisotropy_energy_meV_per_magnetic_atom": 0.064, "easy_axis": "[0.16 −0.71 1]", "hard_axis": "[1 0.16 −0.32]", "direction_is_clear_of_the_known_error": false, "spin_magnetisation_T": 0.14, "orbital_moments_μB": {"spins along [0.16 −0.71 1]": {"Mn": -0.005}, "spins along [0.01 1 0.27]": {"Mn": -0.002}}}, "structure": {"cell": {"a": 7.305, "b": 7.746, "c": 8.346, "alpha": 63.85, "beta": 80.07, "gamma": 88.87}, "sites": [["Mn", "1a", 0, 0, 0], ["C", "2i", 0.1123, 0.3106, 0.099], ["C", "2i", 0.2795, 0.3616, 0.9478], ["C", "2i", 0.3596, 0.5474, 0.8618], ["C", "2i", 0.4147, 0.5406, 0.3322], ["C", "2i", 0.5055, 0.2753, 0.7576], ["C", "2i", 0.4887, 0.4047, 0.2776], ["O", "2i", -0.0023, 0.266, 0.7514], ["O", "2i", 0.0046, 0.8234, 0.8668], ["O", "2i", 0.101, 0.4135, 0.1811], ["O", "2i", 0.1525, 0.7685, 0.5054], ["O", "2i", 0.29, 0.0497, 0.9742], ["O", "2i", 0.2903, 0.1599, 0.5052], ["O", "2i", 0.4382, 0.1132, 0.2803], ["N", "2i", 0.3553, 0.2273, 0.8943], ["N", "2i", 0.4007, 0.2129, 0.3614], ["H", "2i", 0.0563, 0.7503, 0.3428], ["H", "2i", 0.0596, 0.6287, 0.2299], ["H", "2i", 0.0651, 0.7077, 0.6218], ["H", "2i", 0.186, 0.8951, 0.4919], ["H", "2i", 0.3, 0.6534, 0.9035], ["H", "2i", 0.2955, 0.5054, 0.4404], ["H", "2i", 0.4457, 0.8424, 0.2706]], "relaxed_in": "r²SCAN+U+rVV10 (U = 1.7 eV on Mn)", "starting_structure": "a measured one from the Crystallography Open Database"}, "ground_state": {"method": "r²SCAN+U+rVV10", "program": "dft", "energy_above_hull_meV_per_atom": 381, "magnetic_order": "ferromagnetic", "kind_of_order_is_decided_in_this_method": false}, "notes_on_the_results": {"notes": ["Spin–orbit coupling is added to the collinear state by second variation. In r²SCAN the spin moments within atomic spheres are Mn 4.07 μB. This calculation leaves out the U, so its moments and gap differ from the ground state's. Without spin–orbit coupling, and on a rough k-mesh, the gap is about 0.5 eV.", "The easiest direction comes out as [0.16 −0.71 1]. Spins along [0.01 1 0.27] cost 0.064 meV per magnetic atom more, and along [1 0.16 −0.32], the hardest, 0.187. The barrier between the first two is K = 0.0246 MJ/m³, to within about 0.0001 from the k-points and their smearing. In our tests on insulators semilocal functionals have missed by as much as this K, so which direction is easiest is in some doubt.", "In meV per magnetic atom, the energy along [0.01 1 0.27] less that along [0.16 −0.71 1] is made of +0.067 from spin–orbit coupling in second variation and −0.003 from the dipolar fields between the atoms (without a sample's shape). Half the change in each element's spin–orbit energy is Mn +0.069, C +0.000, O −0.003, N +0.001, H +0.000. That splits what two elements cause together equally between them, and would add up to the first part if second order were exact.", "Orbital moments are means over a site's atoms, projected on orthogonalised (Löwdin) atomic orbitals, in second variation, and positive where parallel to the atom's spin.", "The anisotropy field 2|K|/M would be 0.44 T and the hardness 1.26, but no field, magnetic hardness or energy product is given as a value where μ₀M is under 0.2 T.", "The dipolar part is summed over the spin density of the run without spin–orbit coupling. It leaves out each atom's field on itself, taking an atom to be all the points that lie nearest to it. With touching spheres as the atoms, it would be +0.003 meV per magnetic atom, in place of −0.003.", "In its projected form, r²SCAN sees the spin density only along the direction that is being tested, so a tilt of the spins away from that direction has no exchange field.", "The finest k-mesh has 384 points, with a smearing of 0.05 eV. The directions are compared by their free energies at that smearing. The PAW data and the cutoff, of 594 eV, are the defaults of the DFT code.", "The remaining notes are on the crystal's structure and ground state.", "Its volume ends 7% smaller than in the measured structure from which it began. The calculation leaves out thermal and zero-point expansion.", "The magnetic order is undecided, since the lowest states are too close to rank with confidence. The spins lie 7.3 Å or more apart and hardly couple, so they would be paramagnetic at all but the lowest temperatures."]}, "run_times": {"this_property": ["r²SCAN single point (45 atoms, 48 k-points, spin-polarised): 39 s on 8 vCPUs (Intel Xeon).", "NumPy and SciPy, dipolar sum over the spin density: 41 s on 8 vCPUs (Intel Xeon).", "r²SCAN single point with force-theorem magnetic anisotropy, continued from the converged state (45 atoms, 48 k-points, 384-point k-mesh for the non-self-consistent bands, spin-polarised): 6.2 min on 8 vCPUs (Intel Xeon).", "Together these used 60 vCPU-minutes."]}}